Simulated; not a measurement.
{"formula": "As2Se2S", "space_group": "C2/m", "property": "point defect", "of": {"defect": "N on S's site"}, "method": {"name": "HSE06 supercell at one k-point, with the atoms held where r²SCAN+rVV10 left them after a search in PBEsol, and corrected for its size", "program": "VASP 6.6.1, with our DFT code for the band gap and the permittivities, and pydefect 0.10.1 for the correction", "known_error": "Only two deep acceptors' levels were checked, which were 0.06 and 0.13 eV deeper than measured."}, "notes": ["Charges from +1 to −1 were calculated, in a supercell of 50 atoms whose images lie 9.5 Å apart. There, at one mean-value k-point, away from Γ, VASP relaxed eight defect structures with PBEsol, and then, with r²SCAN+rVV10, the best at each charge that the defect held. A relaxation stops, often at its first step in the second functional, once it is predicted to gain under 4 meV more in the first or 8 meV in the second, and that gain is counted. One that runs out of steps may have up to 50 meV left. The size correction (after Kumagai and Oba) uses a static permittivity of 11 to 180 by axis.", "Only the nearest neighbours are listed, so longer bonds may be left out."], "caution": "Some of these results are doubtful; see the notes after them.", "structure": {"cell": {"a": 13.73, "b": 3.672, "c": 9.455, "beta": 95.85}, "sites": [["As", "4i", 0.1076, 0, 0.4223], ["As", "4i", 0.2938, 0, 0.8689], ["Se", "4i", 0.2672, 0, 0.3302], ["Se", "4i", 0.4758, 0, 0.7204], ["S", "4i", 0.1431, 0, 0.9568]], "relaxed_in": "r²SCAN+rVV10", "starting_structure": "a calculated one, made by putting other elements into a structure from the Materials Project or the Crystallography Open Database and relaxing it with the learned potential PET-OMat"}, "values": {"host_band_gap_eV": 1.11, "stable_charges": [0, -1], "transition_levels": [{"charges": "0/-1", "above_valence_band_eV": null, "below_conduction_band_eV": null}]}, "ground_state": {"method": "r²SCAN+rVV10", "program": "our DFT code", "energy_above_hull_meV_per_atom": 36, "magnetic_order": "none"}, "notes_on_the_results": {"notes": ["VASP then ran HSE06 on two of the defect's structures and on the perfect cell, with the atoms held. Those are the states that were stable in r²SCAN or might become so, and the hybrid hasn't tested any other charge. The valence-band top is the perfect cell's highest level, moved by r²SCAN's step from its k-point to the true top, and the gap of 1.1 eV is HSE06's by our DFT code.", "A carrier is widely spread in the hybrid. In so small a cell its exchange with itself and the size correction then make its level too deep, so that isn't settled. In our tests such acceptors came out 0.15 to 0.35 eV deeper than measured.", "As the Fermi level rises through the gap, the defect's charge goes from 0 to −1. (0/−1) isn't settled, and came out 0.03 eV above the valence-band top and 1.08 eV below the conduction-band bottom. No positive state was found to be stable in the gap.", "Counting from the valence-band top, the study from r²SCAN+rVV10's energies, in the same gap, has (0/−1) shallow, under 0.01 eV from the valence-band top by a hydrogen-like model.", "At a charge of −1, it has 3 As at 1.88 to 1.96 Å, where S had 3 As at 2.31 to 2.56 Å, and lies 0.6 Å off the site. At a charge of 0, with one unpaired electron, it has 3 As at 1.88 to 1.96 Å, where S had 3 As at 2.31 to 2.56 Å, and lies 0.6 Å off the site.", "At a charge of 0 a carrier has a wide orbital, which in so small a cell gains up to 0.11 eV too much by exchange with itself, so it may be bound that much less.", "The remaining notes are on the crystal's structure and ground state.", "Another structure of this formula, one from our own calculations in space group P1, whose strongest bonds, judged by their lengths, form layers, lies 34 meV per atom below the crystal.", "At its size, the gap in r²SCAN+rVV10 is typically 20 to 40% too narrow, by our tests, and can be under half the real one."]}, "run_times": {"this_property": ["Our DFT code, r²SCAN single point, 2 runs (10 atoms): 9 s (40 k-points) and 16 s (160 k-points) on 4 vCPUs (AMD EPYC).", "Our DFT code, r²SCAN single point with band energies (10 atoms, 108 k-points, bands at 159 k-points): 14 s on 16 vCPUs (AMD EPYC).", "Our DFT code, r²SCAN single point with band energies, 4 runs (10 atoms): from 14 s (108 k-points, bands at 20 k-points) to 19 s (96 k-points, bands at 4 k-points) on 4 vCPUs (AMD EPYC), summing to 66 s.", "Our DFT code, HSE06 single point with band energies (10 atoms, 81 k-points, bands at 10 k-points): 3.9 min on 16 vCPUs (AMD EPYC).", "Our DFT code, r²SCAN DFPT Γ-point phonons, permittivity and Born charges with their ground state (10 atoms, 108 k-points, 525-point k-mesh for the density and further k-points of its own for the field's response): 4.3 min on 16 vCPUs (AMD EPYC).", "Our DFT code, r²SCAN DFPT Γ-point phonons with their ground state (10 atoms, 432 k-points): 2.0 min on 16 vCPUs (AMD EPYC).", "pydefect, finite-size charge corrections, 9 runs: 2 to 4 s each on 4 vCPUs, summing to 27 s.", "Its runs, timed or not, include those on the perfect crystal, and the semilocal search for the defect's structures."]}}